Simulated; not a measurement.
{"material": "Y₃Ge₅ on InAlP₂(001)", "family": "semiconductors under one contact", "design": {"semiconductor": "InAlP2", "face": "(001)", "contact": "Y3Ge5"}, "name": "Y₃Ge₅ on InAlP₂(001)", "semiconductor": "InAlP2", "semiconductor_face": "(001)", "contact": "Y3Ge5", "contact_structure": "AlB₂ type with ordered vacancies", "contact_space_group": "P-62m", "spin": "none, so any magnetic order is left out", "terminating_element": null, "segregated_element": null, "method": "Periodic cells of alternating semiconductor and contact, each with two interfaces and its own orientation of the contact, which takes the strain. The learned potential PET-MAD chose each cell's endings and arrangement. Our DFT code then relaxed all but the semiconductor's middle in r²SCAN (PAW, 480 eV). A barrier joins r²SCAN's Fermi level to the bulk's HSE06 band edges through the electrostatic potential in that middle, with spin–orbit coupling in the valence edge. It and the interface energy are means of the cell's two interfaces. The interface energy is against the bulk semiconductor and the strained contact, whose strain energy is the learned potential's, at the chemical potentials given, which are in the middle of any range that is left free, and against the pure element for any added atoms. That with no reservoir has each cell at the potentials that favour it least, of those that the two crystals allow with the difference between the two mixed elements held as given. A relaxation has settled once its forces are under 0.12 eV/Å and the next step promises under 0.03 eV, or once they are under 0.35 eV/Å and two steps have gained under 0.03 eV.", "check_against_measurements": {"summary": "The calculated electron barriers were compared with 84 published values, for cleanly laid metals and a few silicides on 16 semiconductors, and their difference between two semiconductors under one contact was 0.42 eV off (root mean square), or 0.38 eV without two partly finished cases. Diamond, SiC, GaN and ZnO were then set aside, as their barriers had been 0.6 to 1.2 eV off in separate checks of changing the contact, and on the other eleven it was 0.30 eV off, against 0.58 eV for predicting none, with barriers that were 0.16 eV too low on average, and nearly 0.4 eV on ZnS, ZnTe and CdTe. The difference between two contacts on one III–V crystal was worse than predicting none, and so was that between two nitrides or other such compounds on Si or Ge. On Ge, counting a later comparison, six of the seven contacts that were calculated under 0.35 eV measure 0.49 to 0.60. The ordered alloys, InAs, GaSb, AlSb, AlP, BP, BAs, BeTe, CdSe, the polar faces of CdS, compound contacts on any of these but Si and Ge, hole barriers, interface energies and the effect of changing the face are unchecked.", "properties": {"electron barrier": {"bar": "missed, with an error in a change of 0.42 eV, against a bar of 0.40 and 1.50 for predicting no change, once two partly finished cases are counted", "least_change_taken_as_resolved": "0.45 eV"}}, "failed": {"a barrier's change between two contacts on one III–V crystal": "an error in a change of 0.22 eV, against a bar of 0.40 and 0.17 for predicting no change", "a barrier's change between two nitrides or other such compounds on Si or Ge": "an error in a change of 0.36 eV, against a bar of 0.40 and 0.26 for predicting no change"}}, "notes": ["every interface is clean and at 0 K; the search lets the outer 3 to 4 Å of each crystal mix, which for a reactive metal can take up most or all of the contact, as that may be only 11 Å thick", "the search is short and can miss the lowest arrangement, and the barriers have no image lowering or band bending", "the k-mesh is shifted to leave out the zone's centre, so states at a band's very edge aren't sampled; a negative barrier means that the Fermi level lies in the band, and its size is rough", "VASP supplied the band edges' small steps from the k-mesh to the true extrema, and the spin–orbit shift", "the two mixed elements' chemical potentials differ as the energies of formation of InP and AlP do, or as nearly as the contact allows", "InAlP₂ is an ordered crystal, which stands for the alloy with equal parts"], "caution": "Some of these results are doubtful; see the notes after them.", "electron_barrier_eV": 1.16, "hole_barrier_eV": 1.07, "hse06_band_gap_eV": 2.23, "interface_energy_J_per_m2": -0.29, "interface_energy_with_no_reservoir_J_per_m2": 0.56, "values_are": "means over the cells", "cells_without_a_result": 0, "barrier_standard_error_eV": 0.25, "barrier_standard_error_is": "from the difference between a cell's two interfaces", "chemical_potentials_against_the_elements_eV": {"In": -0.36, "Al": -1.1, "P": -0.36, "Y": -1.02, "Ge": -0.61}, "cells": [{"contact_face": "(11-20)", "contact_strains_percent": [0.7, -3.8], "area_angstrom2": 96.6, "formula": "Al24Ge40In24P55Y32", "electron_barrier_eV": 1.3, "hole_barrier_eV": 0.93, "interface_energy_J_per_m2": -0.43, "rough_electron_barriers_at_the_semiconductors_upper_and_lower_faces_from_the_field_in_its_middle_eV": [1.94, 0.66], "k_mesh": [4, 2, 1], "largest_force_eV_per_angstrom": 0.052, "relaxation_settled": true, "thickest_mixed_layer_angstrom": 2.1, "contact_atoms": 72, "contact_atoms_over_3.6_angstrom_from_the_semiconductors": 46, "structure_from_the_learned_potential": {"lattice_angstrom": [[0.0, 8.024, 0.0], [-12.035, 0.0, 0.0], [-0.582, 1.489, 40.883]], "species": ["Ge", "Ge", "Ge", "Ge", "Ge", "Ge", "Ge", "Ge", "Ge", "Ge", "Y", "Y", "Y", "Y", "Y", "Y", "P", "P", "P", "P", "P", "P", "Y", "Y", "In", "In", "In", "In", "In", "In", "P", "P", "P", "P", "P", "P", "Al", "Al", "Al", "Al", "Al", "Al", "P", "P", "P", "P", "P", "P", "In", "In", "In", "In", "In", "In", "P", "P", "P", "P", "P", "P", "Al", "Al", "Al", "Al", "Al", "Al", "P", "P", "P", "P", "P", "P", "In", "In", "In", "In", "In", "In", "P", "P", "P", "P", "P", "P", "Al", "Al", "Al", "Al", "Al", "Al", "P", "P", "P", "P", "P", "P", "In", "In", "In", "In", "In", "In", "P", "P", "P", "P", "P", "P", "Al", "Al", "Al", "Al", "Al", "Al", "P", "P", "P", "P", "P", "P", "Y", "Y", "Ge", "Y", "Y", "Y", "Y", "Ge", "Ge", "P", "Ge", "Ge", "Ge", "Ge", "Ge", "Ge", "Ge", "Y", "Y", "Y", "Y", "Y", "Y", "Ge", "Ge", "Ge", "Ge", "Ge", "Ge", "Ge", "Ge", "Ge", "Ge", "Y", "Y", "Y", "Y", "Y", "Y", "Ge", "Ge", "Ge", "Ge", "Ge", "Ge", "Ge", "Ge", "Ge", "Ge", "Y", "Y", "Y", "Y", "Y", "Y"], "cartesian_positions_angstrom": [[-9.313, 6.533, -16.586], [-9.328, 2.488, -16.151], [-4.774, 6.612, -15.578], [-1.779, 6.423, -15.582], [-1.49, 2.49, -15.659], [-5.091, 2.496, -15.564], [-11.324, 6.51, -14.948], [-7.324, 6.594, -14.893], [-7.386, 2.503, -14.412], [-11.254, 2.448, -14.477], [-9.314, 4.678, -13.772], [-5.405, 4.677, -13.542], [-1.219, 0.347, -13.494], [-9.287, 0.424, -13.533], [-5.215, 0.478, -13.214], [-0.974, 4.505, -13.18], [-11.215, 6.698, -12.605], [-7.291, 6.515, -12.487], [-3.161, 6.176, -12.319], [-2.516, 2.358, -12.174], [-6.028, 2.712, -11.716], [-10.396, 3.882, -11.318], [-3.891, 3.977, -10.444], [-7.905, 4.09, -10.37], [-10.087, 1.522, -10.045], [-10.202, 6.45, -10.001], [-2.048, 6.691, -9.936], [-5.972, 6.504, -9.889], [-1.872, 1.41, -9.862], [-5.959, 1.263, -9.61], [-0.092, 6.034, -8.382], [-8.108, 6.028, -8.324], [-11.974, 1.962, -8.335], [-3.956, 5.983, -8.28], [-8.07, 2.067, -8.328], [-3.895, 2.065, -8.274], [-12.025, 4.008, -7.107], [-0.01, 8.008, -7.017], [-8.064, 0.024, -7.006], [-3.97, 8.025, -6.979], [-8.047, 4.05, -6.945], [-3.967, 4.033, -6.908], [-10.044, -0.006, -5.7], [-10.063, 4.014, -5.71], [-6.022, 0.004, -5.736], [-6.017, 4.016, -5.694], [-1.992, -0.003, -5.68], [-1.942, 4.009, -5.695], [-10.03, 6.018, -4.14], [-10.03, 2.006, -4.14], [-6.018, 6.018, -4.14], [-6.018, 2.006, -4.14], [-2.006, 6.018, -4.14], [-2.006, 2.006, -4.14], [-8.024, 6.018, -2.588], [-8.024, 2.006, -2.588], [-4.012, 6.018, -2.588], [-4.012, 2.006, -2.588], [-12.035, 6.018, -2.588], [-12.035, 2.006, -2.588], [-8.024, 8.024, -1.294], [-8.024, 4.012, -1.294], [-4.012, 8.024, -1.294], [-4.012, 4.012, -1.294], [0.0, 0.0, -1.294], [0.0, 4.012, -1.294], [-10.03, 0.0, 0.0], [-10.03, 4.012, 0.0], [-6.018, 0.0, 0.0], [-6.018, 4.012, 0.0], [-2.006, 0.0, 0.0], [-2.006, 4.012, 0.0], [-10.03, 6.018, 1.552], [-10.03, 2.006, 1.552], [-6.018, 6.018, 1.552], [-6.018, 2.006, 1.552], [-2.006, 6.018, 1.552], [-2.006, 2.006, 1.552], [-8.024, 6.018, 3.104], [-8.024, 2.006, 3.104], [-4.012, 6.018, 3.104], [-4.012, 2.006, 3.104], [-12.035, 6.018, 3.104], [-12.035, 2.006, 3.104], [-8.024, 8.024, 4.398], [-8.024, 4.012, 4.398], [-4.012, 8.024, 4.398], [-4.012, 4.012, 4.398], [0.0, 0.0, 4.398], [0.0, 4.012, 4.398], [-10.024, -0.007, 5.684], [-10.023, 4.005, 5.676], [-6.017, -0.006, 5.686], [-6.018, 4.006, 5.696], [-2.01, -0.007, 5.683], [-2.013, 4.005, 5.674], [-10.016, 2.005, 7.254], [-10.016, 6.005, 7.255], [-2.028, 6.005, 7.254], [-2.029, 2.006, 7.254], [-6.017, 1.993, 7.274], [-6.017, 6.018, 7.274], [-0.003, 5.98, 8.757], [-0.003, 2.021, 8.757], [-8.025, 5.996, 8.821], [-8.025, 2.004, 8.82], [-4.014, 1.997, 8.822], [-4.013, 6.002, 8.822], [-0.025, 8.013, 9.998], [0.004, 4.0, 10.131], [-7.983, 4.0, 10.194], [-7.987, 8.012, 10.123], [-4.045, 8.011, 10.144], [-4.022, 3.999, 10.179], [-10.027, 3.994, 11.412], [-10.109, 8.006, 11.361], [-1.987, 3.993, 11.408], [-1.951, 8.007, 11.392], [-6.035, 8.004, 11.456], [-5.992, 3.994, 11.525], [-9.888, 5.982, 13.307], [-9.887, 2.002, 13.305], [-11.947, 8.003, 13.17], [-1.972, 2.015, 13.317], [-1.971, 5.968, 13.318], [-6.014, 1.917, 13.406], [-6.014, 6.065, 13.407], [-3.976, 8.002, 14.435], [-3.986, 3.991, 14.244], [-8.039, 8.002, 14.529], [-11.902, 3.99, 14.3], [-7.987, 3.99, 14.318], [-10.295, 8.005, 15.435], [-1.727, 8.004, 15.595], [-1.91, 3.992, 15.773], [-5.962, 3.992, 15.795], [-5.895, 8.004, 16.131], [-3.892, 5.975, 16.822], [-3.89, 2.01, 16.82], [0.055, 5.989, 16.898], [0.054, 1.996, 16.899], [-7.939, 6.016, 16.864], [-7.94, 1.97, 16.866], [-9.875, 8.002, 17.98], [-9.952, 3.991, 15.98], [-4.71, 8.007, 18.786], [-5.617, 3.993, 18.314], [-2.115, 8.002, 18.114], [-2.258, 3.992, 18.341], [-11.968, 8.003, 19.3], [-11.832, 3.993, 19.091], [-7.633, 8.004, 19.154], [-8.051, 3.993, 19.088], [-9.9, 6.005, 20.279], [-9.902, 1.979, 20.282], [-6.022, 5.984, 20.485], [-6.021, 2.005, 20.483], [-1.799, 6.026, 20.437], [-1.804, 1.955, 20.433], [-3.873, 8.006, 21.352], [-3.89, 3.993, 20.832], [-11.364, 7.988, 21.894], [-11.652, 3.99, 21.636], [-8.265, 8.009, 21.722], [-8.184, 4.002, 21.683], [-5.936, 8.01, 22.797], [-5.822, 3.987, 22.724], [-1.792, 7.995, 22.786], [-1.952, 3.993, 22.651], [-3.891, 5.957, 23.749], [-3.852, 2.028, 23.759], [0.029, 5.897, 23.924], [0.041, 2.063, 23.885], [-7.79, 5.946, 23.942], [-7.796, 2.067, 23.92]]}, "structure_relaxed_in_r2scan": {"lattice_angstrom": [[0.0, 8.024, 0.0], [-12.035, 0.0, 0.0], [-0.538, 1.533, 40.896]], "species": ["Ge", "Ge", "Ge", "Ge", "Ge", "Ge", "Ge", "Ge", "Ge", "Ge", "Y", "Y", "Y", "Y", "Y", "Y", "P", "P", "P", "P", "P", "P", "Y", "Y", "In", "In", "In", "In", "In", "In", "P", "P", "P", "P", "P", "P", "Al", "Al", "Al", "Al", "Al", "Al", "P", "P", "P", "P", "P", "P", "In", "In", "In", "In", "In", "In", "P", "P", "P", "P", "P", "P", "Al", "Al", "Al", "Al", "Al", "Al", "P", "P", "P", "P", "P", "P", "In", "In", "In", "In", "In", "In", "P", "P", "P", "P", "P", "P", "Al", "Al", "Al", "Al", "Al", "Al", "P", "P", "P", "P", "P", "P", "In", "In", "In", "In", "In", "In", "P", "P", "P", "P", "P", "P", "Al", "Al", "Al", "Al", "Al", "Al", "P", "P", "P", "P", "P", "P", "Y", "Y", "Ge", "Y", "Y", "Y", "Y", "Ge", "Ge", "P", "Ge", "Ge", "Ge", "Ge", "Ge", "Ge", "Ge", "Y", "Y", "Y", "Y", "Y", "Y", "Ge", "Ge", "Ge", "Ge", "Ge", "Ge", "Ge", "Ge", "Ge", "Ge", "Y", "Y", "Y", "Y", "Y", "Y", "Ge", "Ge", "Ge", "Ge", "Ge", "Ge", "Ge", "Ge", "Ge", "Ge", "Y", "Y", "Y", "Y", "Y", "Y"], "cartesian_positions_angstrom": [[-9.302, 6.452, -17.259], [-9.346, 2.437, -16.165], [-5.05, 6.593, -15.591], [-1.57, 6.393, -15.574], [-1.495, 2.466, -15.598], [-5.109, 2.441, -15.546], [-11.14, 6.478, -14.912], [-7.572, 6.54, -14.956], [-7.412, 2.416, -14.438], [-11.253, 2.364, -14.466], [-9.317, 4.569, -13.724], [-5.435, 4.644, -13.534], [-1.267, 0.289, -13.413], [-9.311, 0.39, -13.402], [-5.258, 0.407, -13.123], [-0.934, 4.46, -13.112], [-11.296, 6.68, -12.514], [-7.315, 6.432, -12.479], [-3.181, 6.155, -12.357], [-2.529, 2.342, -12.134], [-6.007, 2.686, -11.683], [-10.411, 3.843, -11.287], [-3.913, 3.954, -10.416], [-7.893, 4.108, -10.38], [-10.092, 1.497, -10.044], [-10.205, 6.454, -10.004], [-2.046, 6.678, -9.963], [-5.954, 6.51, -9.921], [-1.852, 1.4, -9.853], [-5.952, 1.252, -9.588], [-0.091, 6.029, -8.384], [-8.096, 6.052, -8.357], [-11.962, 1.962, -8.321], [-3.96, 5.993, -8.288], [-8.071, 2.057, -8.343], [-3.888, 2.045, -8.271], [-12.02, 4.007, -7.099], [-0.017, 8.004, -7.011], [-8.06, 0.025, -7.003], [-3.977, 8.012, -6.966], [-8.045, 4.052, -6.965], [-3.969, 4.032, -6.916], [-10.045, -0.006, -5.703], [-10.054, 4.018, -5.717], [-6.028, 0.005, -5.733], [-6.018, 4.019, -5.709], [-1.998, -0.002, -5.679], [-1.948, 4.012, -5.702], [-10.03, 6.018, -4.14], [-10.03, 2.006, -4.14], [-6.018, 6.018, -4.14], [-6.018, 2.006, -4.14], [-2.006, 6.018, -4.14], [-2.006, 2.006, -4.14], [-8.024, 6.018, -2.588], [-8.024, 2.006, -2.588], [-4.012, 6.018, -2.588], [-4.012, 2.006, -2.588], [-12.035, 6.018, -2.588], [-12.035, 2.006, -2.588], [-8.024, 8.024, -1.294], [-8.024, 4.012, -1.294], [-4.012, 8.024, -1.294], [-4.012, 4.012, -1.294], [0.0, 0.0, -1.294], [0.0, 4.012, -1.294], [-10.03, 0.0, 0.0], [-10.03, 4.012, 0.0], [-6.018, 0.0, 0.0], [-6.018, 4.012, 0.0], [-2.006, 0.0, 0.0], [-2.006, 4.012, 0.0], [-10.03, 6.018, 1.552], [-10.03, 2.006, 1.552], [-6.018, 6.018, 1.552], [-6.018, 2.006, 1.552], [-2.006, 6.018, 1.552], [-2.006, 2.006, 1.552], [-8.024, 6.018, 3.104], [-8.024, 2.006, 3.104], [-4.012, 6.018, 3.104], [-4.012, 2.006, 3.104], [-12.035, 6.018, 3.104], [-12.035, 2.006, 3.104], [-8.024, 8.024, 4.398], [-8.024, 4.012, 4.398], [-4.012, 8.024, 4.398], [-4.012, 4.012, 4.398], [0.0, 0.0, 4.398], [0.0, 4.012, 4.398], [-10.026, -0.003, 5.69], [-10.027, 4.009, 5.685], [-6.017, -0.003, 5.686], [-6.017, 4.009, 5.685], [-2.008, -0.003, 5.689], [-2.01, 4.009, 5.682], [-10.023, 2.006, 7.255], [-10.023, 6.011, 7.255], [-2.012, 6.009, 7.252], [-2.013, 2.007, 7.252], [-6.013, 2.003, 7.251], [-6.013, 6.014, 7.251], [-0.002, 6.003, 8.78], [-0.002, 2.008, 8.779], [-8.013, 6.004, 8.797], [-8.012, 2.006, 8.797], [-4.015, 2.002, 8.8], [-4.015, 6.008, 8.8], [-0.023, 8.017, 10.08], [0.013, 4.004, 10.112], [-7.983, 4.004, 10.139], [-8.029, 8.016, 10.106], [-4.025, 8.016, 10.119], [-4.011, 4.004, 10.135], [-10.006, 4.0, 11.415], [-10.067, 8.012, 11.365], [-1.988, 4.001, 11.408], [-2.009, 8.012, 11.413], [-6.032, 8.012, 11.429], [-5.992, 4.0, 11.484], [-9.912, 6.029, 13.254], [-9.913, 1.971, 13.255], [-11.989, 8.012, 14.038], [-1.968, 2.006, 13.278], [-1.969, 5.994, 13.279], [-5.976, 1.944, 13.34], [-5.978, 6.054, 13.34], [-3.947, 8.008, 14.437], [-3.95, 3.999, 14.326], [-8.003, 8.011, 14.231], [-11.888, 4.0, 14.263], [-7.981, 3.999, 14.296], [-9.972, 8.006, 15.558], [-1.828, 8.009, 15.803], [-1.85, 3.999, 15.767], [-5.974, 3.997, 15.809], [-5.95, 8.01, 16.006], [-3.892, 5.966, 16.837], [-3.893, 2.027, 16.834], [0.131, 6.024, 16.869], [0.128, 1.971, 16.864], [-7.946, 6.031, 16.852], [-7.944, 1.964, 16.854], [-9.868, 8.009, 18.079], [-9.936, 3.994, 15.923], [-5.108, 8.007, 18.54], [-5.607, 4.0, 18.345], [-2.405, 8.006, 18.387], [-2.137, 3.994, 18.316], [-12.058, 8.009, 19.163], [-11.708, 3.997, 19.059], [-7.636, 8.005, 19.126], [-8.079, 3.997, 19.063], [-9.883, 6.059, 20.362], [-9.885, 1.932, 20.347], [-5.995, 5.984, 20.498], [-5.998, 2.01, 20.494], [-1.738, 5.988, 20.482], [-1.739, 2.002, 20.467], [-3.833, 8.009, 21.093], [-3.87, 3.997, 20.822], [-11.709, 8.001, 21.696], [-11.619, 3.996, 21.662], [-8.043, 8.012, 21.683], [-8.133, 3.998, 21.666], [-5.799, 8.013, 22.786], [-5.751, 3.987, 22.733], [-1.893, 7.993, 22.82], [-1.924, 3.994, 22.718], [-3.852, 5.975, 23.856], [-3.816, 2.015, 23.839], [0.07, 5.922, 23.95], [0.066, 2.037, 23.916], [-7.75, 5.935, 23.955], [-7.762, 2.064, 23.938]]}}, {"contact_face": "(11-20)", "contact_strains_percent": [0.7, -3.8], "area_angstrom2": 96.6, "formula": "Al24Ge39In24P55Y30", "electron_barrier_eV": 1.11, "hole_barrier_eV": 1.12, "interface_energy_J_per_m2": -0.33, "rough_electron_barriers_at_the_semiconductors_upper_and_lower_faces_from_the_field_in_its_middle_eV": [1.46, 0.76], "k_mesh": [4, 2, 1], "largest_force_eV_per_angstrom": 0.08, "relaxation_settled": true, "thickest_mixed_layer_angstrom": 2.4, "contact_atoms": 69, "contact_atoms_over_3.6_angstrom_from_the_semiconductors": 43, "structure_from_the_learned_potential": {"lattice_angstrom": [[8.024, 0.0, 0.0], [0.0, 12.035, 0.0], [1.997, 0.071, 40.182]], "species": ["Ge", "Ge", "Ge", "Ge", "Ge", "Ge", "Ge", "Ge", "Ge", "Y", "Y", "Y", "Y", "Y", "Y", "P", "P", "P", "P", "P", "In", "In", "In", "In", "In", "In", "P", "P", "P", "P", "P", "P", "Al", "Al", "Al", "Al", "Al", "Al", "P", "P", "P", "P", "P", "P", "In", "In", "In", "In", "In", "In", "P", "P", "P", "P", "P", "P", "Al", "Al", "Al", "Al", "Al", "Al", "P", "P", "P", "P", "P", "P", "In", "In", "In", "In", "In", "In", "P", "P", "P", "P", "P", "P", "Al", "Al", "Al", "Al", "Al", "Al", "P", "P", "P", "P", "P", "P", "In", "In", "In", "In", "In", "In", "P", "P", "P", "P", "P", "P", "Al", "Al", "Al", "Al", "Al", "Al", "P", "P", "P", "P", "P", "P", "Y", "Y", "Y", "Y", "Y", "Y", "Ge", "Ge", "Ge", "Ge", "P", "P", "Ge", "Ge", "Ge", "Ge", "Ge", "Ge", "Y", "Y", "Y", "Y", "Y", "Y", "Ge", "Ge", "Ge", "Ge", "Ge", "Ge", "Ge", "Ge", "Ge", "Ge", "Y", "Y", "Y", "Y", "Y", "Y", "Ge", "Ge", "Ge", "Ge", "Ge", "Ge", "Ge", "Ge", "Ge", "Ge", "Y", "Y", "Y", "Y", "Y", "Y"], "cartesian_positions_angstrom": [[6.016, 5.946, -16.034], [2.003, 5.898, -15.049], [2.006, 1.84, -14.903], [2.003, 10.248, -14.784], [6.02, 1.564, -14.76], [6.016, 10.222, -14.711], [6.016, 4.096, -13.998], [6.013, 7.67, -13.938], [2.003, 7.963, -13.577], [0.041, 5.866, -12.703], [3.963, 5.865, -12.703], [3.977, 1.978, -12.687], [0.035, 1.98, -12.686], [-0.008, 10.004, -12.584], [4.014, 10.005, -12.585], [2.007, 0.049, -11.798], [2.007, 3.856, -11.792], [6.019, 0.01, -11.599], [6.023, 8.095, -11.391], [6.02, 3.96, -11.398], [2.01, 9.698, -9.995], [2.008, 6.358, -10.039], [2.009, 1.948, -9.905], [6.02, 1.911, -9.754], [6.02, 6.039, -9.706], [6.019, 10.157, -9.691], [3.932, 6.028, -8.31], [0.084, 6.029, -8.309], [3.938, 10.05, -8.287], [0.08, 10.049, -8.29], [0.05, 1.997, -8.295], [3.968, 1.996, -8.294], [4.015, 8.033, -6.987], [8.028, 8.033, -6.986], [0.02, 4.028, -7.006], [4.0, 4.028, -7.006], [0.026, 12.034, -6.978], [3.995, 12.034, -6.976], [6.023, -0.001, -5.715], [6.022, 4.013, -5.729], [6.022, 8.022, -5.705], [2.01, 0.003, -5.681], [2.01, 4.008, -5.703], [2.01, 8.025, -5.7], [6.018, 10.03, -4.14], [6.018, 2.006, -4.14], [6.018, 6.018, -4.14], [2.006, 10.03, -4.14], [2.006, 2.006, -4.14], [2.006, 6.018, -4.14], [0.0, 10.03, -2.588], [0.0, 2.006, -2.588], [0.0, 6.018, -2.588], [4.012, 10.03, -2.588], [4.012, 2.006, -2.588], [4.012, 6.018, -2.588], [0.0, 0.0, -1.294], [0.0, 4.012, -1.294], [0.0, 8.024, -1.294], [4.012, 12.035, -1.294], [4.012, 4.012, -1.294], [4.012, 8.024, -1.294], [6.018, 0.0, 0.0], [6.018, 4.012, 0.0], [6.018, 8.024, 0.0], [2.006, 0.0, 0.0], [2.006, 4.012, 0.0], [2.006, 8.024, 0.0], [6.018, 10.03, 1.552], [6.018, 2.006, 1.552], [6.018, 6.018, 1.552], [2.006, 10.03, 1.552], [2.006, 2.006, 1.552], [2.006, 6.018, 1.552], [0.0, 10.03, 3.104], [0.0, 2.006, 3.104], [0.0, 6.018, 3.104], [4.012, 10.03, 3.104], [4.012, 2.006, 3.104], [4.012, 6.018, 3.104], [0.0, 0.0, 4.398], [0.0, 4.012, 4.398], [0.0, 8.024, 4.398], [4.012, 12.035, 4.398], [4.012, 4.012, 4.398], [4.012, 8.024, 4.398], [6.018, -0.008, 5.672], [6.018, 3.998, 5.696], [6.018, 8.025, 5.696], [2.006, -0.007, 5.672], [2.006, 3.998, 5.696], [2.006, 8.026, 5.696], [2.002, 6.012, 7.249], [6.014, 6.012, 7.25], [2.002, 10.045, 7.256], [2.001, 1.978, 7.254], [6.014, 1.978, 7.254], [6.013, 10.044, 7.255], [4.009, 1.903, 8.792], [8.019, 10.104, 8.794], [8.021, 6.002, 8.803], [4.008, 6.006, 8.804], [8.02, 1.906, 8.795], [4.008, 10.102, 8.797], [8.022, 8.096, 10.021], [4.009, 3.909, 10.02], [8.021, 3.91, 10.028], [4.011, 8.097, 10.029], [4.008, 12.021, 10.281], [8.021, 12.023, 10.281], [6.013, 4.049, 11.406], [2.006, 4.048, 11.406], [6.02, 7.954, 11.407], [2.001, 7.953, 11.407], [2.003, 12.019, 11.577], [6.014, 12.02, 11.577], [4.01, 5.981, 12.391], [8.023, 6.015, 12.397], [2.01, 2.123, 13.466], [5.991, 2.122, 13.466], [6.027, 9.877, 13.464], [1.978, 9.877, 13.464], [-0.01, 12.018, 14.336], [4.002, 12.018, 14.32], [8.015, 4.12, 14.74], [4.005, 7.858, 14.737], [4.004, 4.117, 14.768], [-0.006, 7.888, 14.773], [2.006, 5.991, 14.787], [6.022, 6.005, 14.787], [-0.012, 10.034, 15.928], [4.0, 10.021, 15.879], [3.997, 1.955, 15.925], [8.008, 1.961, 15.907], [2.005, 12.006, 16.916], [5.997, 12.008, 16.916], [2.023, 3.963, 17.054], [5.982, 3.966, 17.051], [1.993, 8.029, 17.062], [6.013, 8.033, 17.066], [4.004, 6.015, 17.967], [-0.008, 5.988, 17.905], [4.003, 10.327, 18.428], [-0.01, 10.521, 18.532], [4.002, 1.449, 18.558], [-0.01, 1.541, 18.459], [4.002, 3.941, 19.389], [-0.011, 3.945, 19.348], [4.001, 7.996, 19.492], [-0.01, 8.06, 19.352], [1.967, 5.998, 20.427], [6.04, 5.998, 20.428], [2.0, 9.874, 20.639], [6.003, 9.874, 20.639], [1.979, 2.109, 20.619], [6.024, 2.109, 20.62], [4.002, 12.002, 21.236], [-0.01, 12.007, 21.226], [4.004, 4.424, 21.912], [-0.007, 4.334, 21.915], [4.003, 7.332, 22.121], [-0.008, 7.709, 21.921], [4.001, 9.969, 22.861], [-0.011, 10.048, 22.931], [4.0, 1.977, 22.823], [-0.012, 1.975, 22.908], [2.029, 12.03, 23.921], [5.976, 12.031, 23.922], [2.053, 3.931, 24.07], [5.951, 3.932, 24.07], [2.05, 8.112, 24.165], [5.953, 8.112, 24.166]]}, "structure_relaxed_in_r2scan": {"lattice_angstrom": [[8.024, 0.0, 0.0], [0.0, 12.035, 0.0], [1.998, 0.039, 40.22]], "species": ["Ge", "Ge", "Ge", "Ge", "Ge", "Ge", "Ge", "Ge", "Ge", "Y", "Y", "Y", "Y", "Y", "Y", "P", "P", "P", "P", "P", "In", "In", "In", "In", "In", "In", "P", "P", "P", "P", "P", "P", "Al", "Al", "Al", "Al", "Al", "Al", "P", "P", "P", "P", "P", "P", "In", "In", "In", "In", "In", "In", "P", "P", "P", "P", "P", "P", "Al", "Al", "Al", "Al", "Al", "Al", "P", "P", "P", "P", "P", "P", "In", "In", "In", "In", "In", "In", "P", "P", "P", "P", "P", "P", "Al", "Al", "Al", "Al", "Al", "Al", "P", "P", "P", "P", "P", "P", "In", "In", "In", "In", "In", "In", "P", "P", "P", "P", "P", "P", "Al", "Al", "Al", "Al", "Al", "Al", "P", "P", "P", "P", "P", "P", "Y", "Y", "Y", "Y", "Y", "Y", "Ge", "Ge", "Ge", "Ge", "P", "P", "Ge", "Ge", "Ge", "Ge", "Ge", "Ge", "Y", "Y", "Y", "Y", "Y", "Y", "Ge", "Ge", "Ge", "Ge", "Ge", "Ge", "Ge", "Ge", "Ge", "Ge", "Y", "Y", "Y", "Y", "Y", "Y", "Ge", "Ge", "Ge", "Ge", "Ge", "Ge", "Ge", "Ge", "Ge", "Ge", "Y", "Y", "Y", "Y", "Y", "Y"], "cartesian_positions_angstrom": [[6.019, 5.956, -16.337], [2.007, 5.859, -14.922], [2.007, 1.908, -14.889], [2.007, 10.246, -14.768], [6.019, 1.579, -14.722], [6.019, 10.064, -14.708], [6.019, 4.195, -14.011], [6.019, 7.416, -14.012], [2.007, 7.95, -13.496], [0.063, 5.838, -12.586], [3.952, 5.839, -12.586], [3.976, 1.971, -12.664], [0.039, 1.971, -12.665], [-0.009, 10.008, -12.543], [4.024, 10.008, -12.542], [2.008, 0.029, -11.73], [2.007, 3.808, -11.778], [6.019, -0.015, -11.614], [6.02, 8.084, -11.446], [6.019, 3.901, -11.459], [2.007, 9.696, -9.985], [2.007, 6.42, -10.032], [2.007, 1.97, -9.89], [6.019, 1.868, -9.768], [6.019, 6.038, -9.756], [6.019, 10.111, -9.703], [3.941, 6.025, -8.33], [0.073, 6.025, -8.33], [3.94, 10.054, -8.287], [0.075, 10.055, -8.287], [0.035, 1.991, -8.29], [3.98, 1.99, -8.29], [4.018, 8.03, -7.002], [8.02, 8.03, -7.003], [0.011, 4.028, -7.012], [4.003, 4.028, -7.012], [0.02, 12.03, -6.972], [3.994, 12.03, -6.972], [6.019, 0.003, -5.703], [6.018, 4.012, -5.72], [6.019, 8.024, -5.705], [2.007, 0.003, -5.672], [2.007, 4.012, -5.704], [2.007, 8.022, -5.704], [6.018, 10.03, -4.14], [6.018, 2.006, -4.14], [6.018, 6.018, -4.14], [2.006, 10.03, -4.14], [2.006, 2.006, -4.14], [2.006, 6.018, -4.14], [0.0, 10.03, -2.588], [0.0, 2.006, -2.588], [0.0, 6.018, -2.588], [4.012, 10.03, -2.588], [4.012, 2.006, -2.588], [4.012, 6.018, -2.588], [0.0, 0.0, -1.294], [0.0, 4.012, -1.294], [0.0, 8.024, -1.294], [4.012, 12.035, -1.294], [4.012, 4.012, -1.294], [4.012, 8.024, -1.294], [6.018, 0.0, 0.0], [6.018, 4.012, 0.0], [6.018, 8.024, 0.0], [2.006, 0.0, 0.0], [2.006, 4.012, 0.0], [2.006, 8.024, 0.0], [6.018, 10.03, 1.552], [6.018, 2.006, 1.552], [6.018, 6.018, 1.552], [2.006, 10.03, 1.552], [2.006, 2.006, 1.552], [2.006, 6.018, 1.552], [0.0, 10.03, 3.104], [0.0, 2.006, 3.104], [0.0, 6.018, 3.104], [4.012, 10.03, 3.104], [4.012, 2.006, 3.104], [4.012, 6.018, 3.104], [0.0, 0.0, 4.398], [0.0, 4.012, 4.398], [0.0, 8.024, 4.398], [4.012, 12.035, 4.398], [4.012, 4.012, 4.398], [4.012, 8.024, 4.398], [6.018, -0.0, 5.673], [6.018, 4.008, 5.7], [6.018, 8.026, 5.699], [2.006, 0.0, 5.673], [2.006, 4.008, 5.7], [2.006, 8.026, 5.699], [2.006, 6.017, 7.261], [6.017, 6.017, 7.261], [2.007, 10.047, 7.246], [2.004, 1.986, 7.248], [6.018, 1.986, 7.248], [6.015, 10.047, 7.246], [4.011, 1.921, 8.778], [8.023, 10.115, 8.775], [8.023, 6.013, 8.811], [4.011, 6.024, 8.811], [8.023, 1.921, 8.783], [4.011, 10.113, 8.78], [8.023, 8.12, 9.996], [4.011, 3.919, 9.998], [8.023, 3.914, 10.013], [4.011, 8.123, 10.014], [4.01, 12.035, 10.251], [8.022, 12.033, 10.252], [6.011, 4.065, 11.39], [2.01, 4.064, 11.389], [6.022, 7.98, 11.392], [2.0, 7.979, 11.393], [2.005, 12.037, 11.548], [6.015, 12.037, 11.548], [4.013, 6.001, 12.37], [8.024, 6.047, 12.355], [2.028, 2.142, 13.422], [5.984, 2.142, 13.422], [6.033, 9.912, 13.423], [1.979, 9.912, 13.423], [-0.006, 12.075, 14.365], [4.006, 12.062, 14.333], [8.018, 4.129, 14.686], [4.006, 7.909, 14.711], [4.003, 4.062, 14.739], [-0.006, 7.951, 14.757], [1.985, 6.022, 14.773], [6.048, 6.052, 14.773], [-0.007, 10.062, 15.929], [4.007, 10.05, 15.854], [4.005, 2.003, 15.989], [8.018, 2.018, 15.914], [2.011, 12.048, 16.881], [6.002, 12.05, 16.881], [2.031, 4.035, 17.02], [5.98, 4.04, 17.013], [1.989, 8.032, 17.049], [6.023, 8.037, 17.055], [4.006, 6.04, 18.03], [-0.006, 6.014, 17.986], [4.005, 10.27, 18.4], [-0.007, 10.503, 18.464], [4.005, 1.279, 18.69], [-0.005, 1.473, 18.495], [4.007, 3.89, 19.366], [-0.007, 3.907, 19.34], [4.005, 7.992, 19.575], [-0.005, 8.096, 19.382], [1.949, 5.98, 20.508], [6.063, 5.981, 20.508], [2.007, 9.874, 20.685], [6.004, 9.873, 20.686], [1.98, 2.102, 20.655], [6.032, 2.101, 20.655], [4.006, 11.995, 21.296], [-0.006, 12.014, 21.292], [4.006, 4.32, 21.867], [-0.006, 4.188, 21.851], [4.006, 7.288, 22.166], [-0.006, 7.752, 21.917], [4.005, 9.91, 22.93], [-0.007, 10.013, 23.0], [4.005, 1.953, 22.883], [-0.007, 1.926, 22.981], [2.025, 11.992, 23.99], [5.986, 11.992, 23.99], [2.048, 3.951, 24.121], [5.963, 3.951, 24.122], [2.057, 8.031, 24.256], [5.953, 8.031, 24.257]]}}, {"contact_face": "(11-21)", "contact_strains_percent": [4.8, -5.0], "area_angstrom2": 64.4, "formula": "Al16Ge24In16P36Y20", "electron_barrier_eV": 1.07, "hole_barrier_eV": 1.16, "interface_energy_J_per_m2": -0.11, "rough_electron_barriers_at_the_semiconductors_upper_and_lower_faces_from_the_field_in_its_middle_eV": [0.96, 1.19], "k_mesh": [4, 4, 1], "largest_force_eV_per_angstrom": 0.108, "relaxation_settled": true, "thickest_mixed_layer_angstrom": 1.8, "contact_atoms": 44, "contact_atoms_over_3.6_angstrom_from_the_semiconductors": 31, "structure_from_the_learned_potential": {"lattice_angstrom": [[8.024, 0.0, 0.0], [0.0, 8.024, 0.0], [-3.717, -2.826, 40.29]], "species": ["Ge", "Y", "Ge", "Y", "Y", "Ge", "Ge", "Ge", "Y", "Ge", "Y", "Y", "P", "Y", "P", "P", "Y", "P", "In", "In", "In", "In", "P", "P", "P", "P", "Al", "Al", "Al", "Al", "P", "P", "P", "P", "In", "In", "In", "In", "P", "P", "P", "P", "Al", "Al", "Al", "Al", "P", "P", "P", "P", "In", "In", "In", "In", "P", "P", "P", "P", "Al", "Al", "Al", "Al", "P", "P", "P", "P", "In", "In", "In", "In", "P", "P", "P", "P", "Al", "Al", "Al", "Al", "P", "P", "P", "P", "Y", "Ge", "Y", "Y", "Ge", "Ge", "Ge", "Ge", "Y", "Y", "Y", "Ge", "Ge", "Ge", "Ge", "Ge", "Y", "Y", "Y", "Ge", "Ge", "Ge", "Ge", "Ge", "Y", "Y", "Y", "Ge", "Ge", "Ge"], "cartesian_positions_angstrom": [[3.724, 3.968, -16.629], [0.726, 3.15, -16.595], [1.822, 6.024, -16.408], [3.397, 0.638, -16.368], [6.274, 5.788, -16.356], [0.444, 8.177, -16.111], [5.851, 2.856, -15.815], [4.02, 6.387, -14.464], [6.298, 0.53, -14.23], [1.196, 1.536, -14.161], [3.567, 3.43, -13.674], [1.191, 6.606, -13.518], [6.362, 5.979, -13.266], [7.378, 3.498, -12.706], [5.31, 1.782, -12.063], [1.84, 4.198, -11.57], [4.375, 7.254, -11.504], [1.786, 7.983, -11.265], [1.945, 2.117, -9.975], [6.293, 5.323, -9.906], [1.874, 6.014, -9.688], [5.991, 2.485, -9.692], [4.127, 6.07, -8.459], [0.015, 1.981, -8.286], [3.914, 2.067, -8.324], [7.984, 5.957, -8.126], [4.021, 0.014, -7.055], [4.016, 4.077, -7.037], [8.016, 8.026, -6.969], [0.021, 3.943, -6.909], [5.998, 0.01, -5.707], [5.998, 4.004, -5.694], [2.028, -0.006, -5.717], [2.046, 4.018, -5.681], [6.018, 6.018, -4.14], [6.018, 2.006, -4.14], [2.006, 6.018, -4.14], [2.006, 2.006, -4.14], [0.0, 6.018, -2.588], [0.0, 2.006, -2.588], [4.012, 6.018, -2.588], [4.012, 2.006, -2.588], [0.0, 0.0, -1.294], [8.024, 4.012, -1.294], [4.012, 8.024, -1.294], [4.012, 4.012, -1.294], [6.018, 0.0, 0.0], [6.018, 4.012, 0.0], [2.006, 0.0, 0.0], [2.006, 4.012, 0.0], [6.018, 6.018, 1.552], [6.018, 2.006, 1.552], [2.006, 6.018, 1.552], [2.006, 2.006, 1.552], [0.0, 6.018, 3.104], [0.0, 2.006, 3.104], [4.012, 6.018, 3.104], [4.012, 2.006, 3.104], [0.0, 0.0, 4.398], [8.024, 4.012, 4.398], [4.012, 8.024, 4.398], [4.012, 4.012, 4.398], [6.012, -0.014, 5.69], [6.009, 4.011, 5.698], [2.011, -0.001, 5.706], [2.018, 4.0, 5.691], [2.018, 6.001, 7.241], [5.977, 1.992, 7.23], [5.994, 6.017, 7.252], [2.054, 2.01, 7.26], [8.012, 2.021, 8.726], [0.001, 6.012, 8.777], [3.998, 6.016, 8.833], [4.033, 1.946, 8.876], [8.018, 0.052, 10.031], [7.917, 3.979, 10.033], [4.057, 3.996, 10.084], [4.073, 7.965, 10.248], [1.902, 4.028, 11.36], [6.149, 7.92, 11.451], [1.942, 7.958, 11.487], [6.053, 4.089, 11.594], [7.966, 6.14, 12.635], [1.469, 2.011, 12.65], [6.546, 1.864, 13.291], [3.801, 4.301, 13.292], [3.666, 1.238, 13.622], [1.38, 4.8, 14.959], [7.113, 7.72, 15.233], [4.612, 2.552, 15.538], [4.251, 7.619, 16.011], [1.564, 1.985, 15.846], [6.771, 4.847, 16.118], [3.697, 4.697, 16.29], [1.235, 7.027, 16.23], [6.713, 1.85, 16.681], [4.81, 5.94, 18.396], [2.572, 8.115, 18.363], [1.808, 5.132, 18.489], [7.318, 7.703, 18.589], [4.397, 2.595, 18.594], [1.188, 2.162, 18.841], [6.86, 4.549, 18.96], [4.899, 0.195, 20.255], [2.37, 3.483, 20.917], [0.248, 5.652, 20.974], [7.443, 2.717, 21.208], [4.947, 5.377, 21.244], [2.069, 0.263, 21.282], [7.068, 7.756, 21.643], [4.487, 2.374, 21.671], [2.512, 5.858, 22.911]]}, "structure_relaxed_in_r2scan": {"lattice_angstrom": [[8.024, 0.0, 0.0], [0.0, 8.024, 0.0], [-3.661, -2.853, 40.326]], "species": ["Ge", "Y", "Ge", "Y", "Y", "Ge", "Ge", "Ge", "Y", "Ge", "Y", "Y", "P", "Y", "P", "P", "Y", "P", "In", "In", "In", "In", "P", "P", "P", "P", "Al", "Al", "Al", "Al", "P", "P", "P", "P", "In", "In", "In", "In", "P", "P", "P", "P", "Al", "Al", "Al", "Al", "P", "P", "P", "P", "In", "In", "In", "In", "P", "P", "P", "P", "Al", "Al", "Al", "Al", "P", "P", "P", "P", "In", "In", "In", "In", "P", "P", "P", "P", "Al", "Al", "Al", "Al", "P", "P", "P", "P", "Y", "Ge", "Y", "Y", "Ge", "Ge", "Ge", "Ge", "Y", "Y", "Y", "Ge", "Ge", "Ge", "Ge", "Ge", "Y", "Y", "Y", "Ge", "Ge", "Ge", "Ge", "Ge", "Y", "Y", "Y", "Ge", "Ge", "Ge"], "cartesian_positions_angstrom": [[3.698, 3.957, -16.654], [0.691, 3.158, -16.633], [1.817, 6.02, -16.348], [3.363, 0.648, -16.398], [6.298, 5.822, -16.365], [0.432, 8.178, -16.126], [5.812, 2.87, -15.836], [3.961, 6.392, -14.544], [6.273, 0.552, -14.245], [1.148, 1.563, -14.164], [3.558, 3.441, -13.698], [1.186, 6.662, -13.518], [6.39, 5.99, -13.367], [7.368, 3.56, -12.655], [5.288, 1.785, -12.068], [1.858, 4.189, -11.561], [4.43, 7.216, -11.566], [1.829, 7.968, -11.263], [1.968, 2.099, -9.98], [6.273, 5.345, -9.904], [1.911, 5.997, -9.69], [5.984, 2.499, -9.701], [4.132, 6.037, -8.418], [0.022, 1.972, -8.298], [3.926, 2.051, -8.314], [7.991, 5.96, -8.151], [4.026, 0.006, -7.053], [4.016, 4.053, -7.027], [8.024, 8.021, -6.976], [0.021, 3.94, -6.93], [6.005, 0.008, -5.7], [6.005, 4.005, -5.685], [2.029, -0.007, -5.706], [2.037, 4.014, -5.674], [6.018, 6.018, -4.14], [6.018, 2.006, -4.14], [2.006, 6.018, -4.14], [2.006, 2.006, -4.14], [0.0, 6.018, -2.588], [0.0, 2.006, -2.588], [4.012, 6.018, -2.588], [4.012, 2.006, -2.588], [0.0, 0.0, -1.294], [8.024, 4.012, -1.294], [4.012, 8.024, -1.294], [4.012, 4.012, -1.294], [6.018, 0.0, 0.0], [6.018, 4.012, 0.0], [2.006, 0.0, 0.0], [2.006, 4.012, 0.0], [6.018, 6.018, 1.552], [6.018, 2.006, 1.552], [2.006, 6.018, 1.552], [2.006, 2.006, 1.552], [0.0, 6.018, 3.104], [0.0, 2.006, 3.104], [4.012, 6.018, 3.104], [4.012, 2.006, 3.104], [0.0, 0.0, 4.398], [8.024, 4.012, 4.398], [4.012, 8.024, 4.398], [4.012, 4.012, 4.398], [6.013, -0.012, 5.696], [6.008, 4.017, 5.698], [2.011, -0.002, 5.714], [2.016, 4.0, 5.695], [2.017, 5.996, 7.248], [5.972, 1.999, 7.228], [5.999, 6.018, 7.265], [2.051, 2.01, 7.271], [8.004, 2.041, 8.726], [0.006, 6.015, 8.782], [4.0, 6.018, 8.836], [4.034, 1.958, 8.877], [7.994, 0.064, 10.01], [7.927, 3.988, 10.057], [4.068, 4.003, 10.094], [4.054, 7.978, 10.247], [1.922, 4.036, 11.374], [6.128, 7.851, 11.425], [1.908, 7.993, 11.458], [6.067, 4.105, 11.61], [8.013, 6.162, 12.641], [1.432, 2.025, 12.674], [6.464, 1.789, 13.259], [3.819, 4.34, 13.313], [3.64, 1.264, 13.592], [1.452, 4.899, 15.028], [7.084, 7.676, 15.174], [4.593, 2.543, 15.552], [4.219, 7.61, 15.991], [1.563, 2.048, 15.871], [6.78, 4.81, 16.127], [3.764, 4.696, 16.313], [1.229, 7.112, 16.213], [6.706, 1.815, 16.622], [4.799, 5.903, 18.387], [2.552, 8.099, 18.356], [1.805, 5.128, 18.466], [7.301, 7.702, 18.58], [4.41, 2.567, 18.594], [1.169, 2.17, 18.848], [6.888, 4.509, 18.953], [4.922, 0.228, 20.298], [2.353, 3.415, 20.854], [0.151, 5.61, 20.933], [7.416, 2.678, 21.23], [4.951, 5.379, 21.238], [2.07, 0.278, 21.291], [7.075, 7.726, 21.635], [4.455, 2.367, 21.666], [2.586, 5.926, 23.012]]}}], "notes_on_the_results": {"notes": ["in cells 1, 2 and 3 the two interfaces together are rich in the semiconductor's anions, as the search could choose among a face's endings and add atoms; a real contact with fewer to draw on could have another barrier", "in all of its cells the two crystals have mixed, so the interface isn't abrupt: the barrier there is that of the mixed layer found, and not of the contact's own crystal and face, and the interface energy includes the heat of that reaction, as far as this thin cell and short search let it go", "the search could add or remove atoms at the chemical potentials given, as if from a reservoir, and the interface energy includes what that gained; had the two crystals been their only source, with pure elements left over or the alloy's proportions shifted, the same cells would give 0.56 J/m², or less if those elements reacted in turn", "along (001) this ordered alloy is a stack of pure planes, and the search tried only three of each face's four endings, so which parent compound's layer meets the contact, and a surplus of up to a plane, may come from that limit or from only a slight preference"]}, "run_times": ["structure search with the learned potential PET-MAD, 3 runs (112 to 175 atoms): 497 to 999 s each on 16 vCPUs (AMD EPYC).", "r²SCAN relaxation in our DFT code, 3 runs (112 to 175 atoms): 119 to 402 s each on 16 vCPUs (AMD EPYC, Intel Xeon).", "r²SCAN single point in our DFT code (175 atoms): 2,061 s on 16 vCPUs (Intel Xeon).", "r²SCAN single point in our DFT code, 2 runs (112 to 172 atoms): 199 to 209 s each on 16 vCPUs (Intel Xeon)."]}